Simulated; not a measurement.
{"formula": "CsTm(SeO3)Cl2", "space_group": "P2_1/c", "property": "band gap", "method": {"name": "HSE06, without phonons or spin–orbit coupling", "program": "our DFT code", "known_error": "In our tests on crystals other than halides to which it gave 4 to 6 eV, HSE06 missed 14 measured band gaps by 0.4 eV on average, nearly always too narrow, and 28 edges of absorption by as much, either way."}, "notes": ["HSE06's band edges were sought on its k-mesh, at points where the ground state's bands lie at or near their edges, and where its own levels pointed to a narrower gap. So a place that symmetry doesn't fix is usually taken from those bands, and is only rough.", "Real 4f levels can lie within the gap, and absorb light below it.", "Coordinates of k are in the reciprocal axes of the conventional cell.", "The remaining notes are on the crystal's structure and ground state.", "Tm is calculated as trivalent, with its 4f electrons held in the core, so their moment and levels are left out. Its PAW file is pslibrary's, regenerated with an added f projector that was set by agreement with VASP.", "Tm's empty 4f level may really lie below the conduction band, and narrow the gap."], "structure": {"cell": {"a": 6.568, "b": 6.87, "c": 17.923, "beta": 102.55}, "sites": [["Cs", "4e", 0.2471, 0.2069, 0.0564], ["Tm", "4e", 0.136, 0.6696, 0.2573], ["Se", "4e", 0.3621, 0.1753, 0.2928], ["Cl", "4e", 0.1184, 0.6844, 0.1109], ["Cl", "4e", 0.2278, 0.6473, 0.4061], ["O", "4e", 0.1774, 0.1541, 0.754], ["O", "4e", 0.183, -0.0074, 0.265], ["O", "4e", 0.4867, 0.6643, 0.271]], "relaxed_in": "r²SCAN", "starting_structure": "a measured one from the Crystallography Open Database"}, "values": {"band_gap_eV": 5.98, "gap_type": "indirect", "valence_top_at": "near k = (0.15, 0.28, 0.3)", "conduction_bottom_at": "zone-boundary point k = (0.5, 0, 0)", "least_direct_gap_eV": 6.03, "least_direct_gap_at": "near k = (0.26, 0.14, 0.05)"}, "ground_state": {"method": "r²SCAN", "program": "our DFT code", "energy_above_hull_meV_per_atom": 0, "band_gap_eV": 4.96, "magnetic_order_without_4f_moments": "none"}, "run_times": {"this_property": ["Our DFT code, HSE06 single point with band energies (32 atoms, 9 k-points, bands at 9 k-points): 12 min on 16 vCPUs (AMD EPYC)."]}}